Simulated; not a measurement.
{"subject": "A step of wet etching: the Zr–O bond of Zr(OH)₃–OSi(OH)₃, attacked in water by F⁻, with 3 further water molecules", "context": "The cluster is a free molecule that stands for one site of a silicate of Zr, with no lattice to hold it. A metal starts with at most four neighbours here, fewer than it has in many solids, and so may react far more easily than its film. Its levels include its uptake of water, which is taken to be fast, so they aren't like for like with a nonmetal's. It can take up only the case's own few waters, which it shares with any second metal, so it may still have too few. The etchant is met in ammonium fluoride and buffered HF. Clusters and etchants are crossed systematically, so this needn't be a workable etch, and one step's rate isn't a film's etch rate.", "cluster_smiles": "O[Si](O)(O)[O:2][Zr:1]([OH])([OH])[OH]", "etchant_smiles": "[F-:3]", "numbered_atoms": "1 is the centre, 2 leaves it, and 3 or an atom like it attacks. Protons on N, O, S and halogens are free to move, so the names are of the starting forms.", "total_charge": -1, "method": {"search": "A learned potential (OrbMol-v2), with a correction for the solvent that we fitted to DFT, searched at random for the complexes, intermediates and saddles, with protons passing directly or by way of the other molecules. It kept only paths on which the named etchant breaks the named bond, though a water may bind the centre too, and which leave the cluster's other bonds whole. So an attack by another of the molecules, on another bond or on a capping group may be faster. It also left out structures with a further bridge to a metal, which can be much lower. Most of that search ran on a quicker network that we taught to copy the potential, which then refined the lowest. A second search tried more of the waters on each metal, and other ways of sharing them and their protons, at the minima and saddles of the likelier paths, and a third did so again at those that then seemed to decide the barrier. DFT converged those that seemed clearly lower, and ωB97M-V chose among them. B3LYP-D4 binds each of a metal's ligands about 10 kJ/mol more weakly than ωB97M-V. That, and its liking for H₃O⁺, were then allowed for in choosing those forms, the paths and the side wells. All structures are closed shells, so no path by way of radicals, or of the solid's own electrons and holes, was searched.", "structures_and_vibrations": "B3LYP-D4 in PySCF, in a C-PCM continuum of water with SMD's radii (but at least 2 Å for metals), then converged the lowest candidates, followed each saddle downhill to both its ends by relaxations in short steps, and gave the vibrations, by differences of its forces. Its basis is def2-SVP on H to F, and def2-TZVP on heavier atoms without the main groups' f functions, with diffuse functions on N, chalcogens and halogens. Every structure, vibration and energy here is from DFT or beyond. ", "energies": "Final energies are single points by PySCF, in the def2-TZVPD basis with density fitting, in SMD's continuum of water at 25 °C, with SMD18's radii for Br and I and at least 2 Å for each metal. Elements past Kr have def2's scalar-relativistic core potentials, and there is no other relativity, no spin–orbit coupling and no counterpoise correction. The second continuum is C-PCM, with 1.2 times the van der Waals radii (1.32 Å for H, and at least 2.4 Å for metals) and no surface tensions. The values in a vacuum are on the same structures. There most ions with two or more negative charges don't bind their last electrons, which only the basis holds in. CCSD(T) is a composite estimate of its basis limit in a vacuum, with ωB97M-V's solvation energy added: Hartree–Fock in quadruple zeta, MP2's correlation extrapolated from triple and quadruple zeta (both by PySCF), and Psi4's DLPNO-CCSD(T) less its local MP2 in triple zeta, with its normal cut-offs, but for a tight one on pairs and looser ones on triples. The bases are jun-cc-pV(n+d)Z for H, B to F and Al to Cl, cc-pwCVnZ for the d block, and aug-cc-pwCVnZ less its highest diffuse shell for the heavier p block, with core potentials from Cu on. The d block's outer cores and the heavier p block's d shells are correlated, and other cores are frozen. On 14 small reactions of ours, the local approximation was 0.014 eV (0.6% of their mean size) from canonical CCSD(T) on average, and at most 0.04 eV (3%), and bound every complex a little too weakly.", "charges_and_bond_orders": "Charges, Wiberg's bond orders (both in intrinsic atomic orbitals) and frontier levels are ωB97M-V's in SMD. Atoms are numbered by their lines in that point's own structure, and angles are in degrees.", "free_energies": "A free energy adds to each method's energy the zero-point and thermal terms of a rigid rotor and harmonic oscillator, with Grimme's free-rotor entropy for soft modes, at 1 mol/L. Each state is the lowest arrangement that was found for it, with no symmetry number or entropy of conformers, so values are for one bond. Changes of conformer and of hydrogen bonds, the moves of protons away from an intermediate's centre or within the reactants' and products' complexes, and a metal's uptake of water are all taken to be fast.", "barriers_and_rates": "The barrier is the largest rise in free energy along the path, from the separate reactants, their complex, or any intermediate that is reached before that rise's top. B3LYP-D4, with estimated thermal terms, judges which minima off the path are so reached. But where such a minimum seemed deep enough to raise the barrier, and its way in lay within about 30 kJ/mol of that top, ωB97M-V at 25 °C settles it for all methods. Every method's barrier is along the path that is lowest by ωB97M-V, which needn't be its own lowest. Rates are Eyring's, with no tunnelling or recrossing. The continuum is that of pure water at 25 °C at every temperature, which is a rough stand-in for a hot or concentrated bath, and its own entropy is counted in the energy. Bringing molecules together costs a gas's entropy here, so a barrier from the separate reactants probably grows too fast with temperature, by roughly 15 kJ/mol in 100 K, and these rates give no reliable activation energy."}, "known_errors": "These calculations missed their check against measurements, in every method. On 31 measured rates of molecules in water, ωB97M-V's barriers are 13 kJ/mol (17%) off on average, which is over a hundredfold in rate. It orders 49 of 53 clearly different pairs of molecules' rates rightly, but its differences are about as far off as the measured ones are large. Against 19 etch rates of Si, Ge and their compounds, each taken as one site's barrier, it's 27 kJ/mol (30%) off, and orders only 16 of 21 clear pairs rightly, so it doesn't predict selectivities. Its 22 activation energies are 30 kJ/mol (51%) too low on average. No molecule tested an oxidation, fluoride's attack on Si, or any bond of Si or Ge but Si–O, and nothing tested HfO₂, ZrO₂, a low-k film or any III–V compound but AlN. For metals, ωB97M-V's barriers are 15 kJ/mol (29%) too low on average for eight exchanges on dissolved Al and Ga. Against nine etch rates of metals' oxides they are 44 (54%) too low, and order only 8 of 14 clear pairs rightly. In our own tests, three new searches in place of the one, with an earlier and less thorough way of following them up, moved 102 barriers by 4 kJ/mol (6%) on average, 13 of them by over 10, and by at most 26. Converging and vibrating the structures again in a triple-zeta basis on every atom moved 21 smaller cases' barriers by 1.2 kJ/mol (1.4%) on average, and by at most 4. The forces leave out the grid's response. Adding it, on a finer grid, moved 34 structures' free energies by 0.3 kJ/mol on average (0.4% of a typical barrier), and by at most 3.", "separate_reactants": {"about": "The zero of every level is the cluster alone at 1 mol/L, and the etchant together with its waters at 1 mol/L, each in the continuum. Its metal has taken up no more water there, so the other levels include any that it then binds.", "cluster": {"centre": "Zr6", "centre's_charge": 1.87, "centre's_neighbours": [{"atoms": "Zr6–O5", "group": "O(Si), which leaves", "length_ang": 1.992, "bond_order": 0.78, "charge": -0.96, "hydrogen_bonds_accepted": 0}, {"atoms": "Zr6–O7", "group": "OH", "length_ang": 1.977, "bond_order": 0.9, "charge": -0.86, "hydrogen_bonds_accepted": 0, "angle_from_the_leaving_atom": 107}, {"atoms": "Zr6–O8", "group": "OH", "length_ang": 1.979, "bond_order": 0.9, "charge": -0.85, "hydrogen_bonds_accepted": 0, "angle_from_the_leaving_atom": 111}, {"atoms": "Zr6–O9", "group": "OH", "length_ang": 1.984, "bond_order": 0.89, "charge": -0.86, "hydrogen_bonds_accepted": 0, "angle_from_the_leaving_atom": 110}], "highest_filled_eV": -11.077, "lowest_empty_eV": 0.472, "imaginary_modes_counted_as_real_per_cm": ["19i"]}, "etchant_with_its_waters": {"molecules": "F⁻ + 3 H₂O", "highest_filled_eV": -11.043, "imaginary_modes_counted_as_real_per_cm": ["44i"]}}, "mechanism": "binding first: the metal takes a new group, beside its waters or in place of one, and the bond breaks afterwards", "lowest_path_found": [{"point": "the reactants' complex", "molecules": "SiZrH₁₀O₉ + F⁻ + H₂O", "free_energy_at_25_C_kJ_per_mol": {"ωB97M-V": -40.2, "PBE0-D3(BJ)": -29.4, "r²SCAN-D4": -46.7, "LC-ωPBE-D3(BJ)": -31.2, "ωB97M-V in C-PCM": -70.8}, "energy_without_thermal_terms_by_ωB97M-V_kJ_per_mol": -134.7, "centre": "Zr6", "centre's_charge": 1.71, "centre's_neighbours": [{"atoms": "Zr6–O5", "group": "O(Si), which leaves", "length_ang": 2.041, "bond_order": 0.7, "charge": -0.98, "hydrogen_bonds_accepted": 0}, {"atoms": "Zr6–O7", "group": "OH", "length_ang": 2.015, "bond_order": 0.83, "charge": -0.87, "hydrogen_bonds_accepted": 0, "angle_from_the_leaving_atom": 99}, {"atoms": "Zr6–O8", "group": "OH", "length_ang": 2.023, "bond_order": 0.81, "charge": -0.88, "hydrogen_bonds_accepted": 0, "angle_from_the_leaving_atom": 161}, {"atoms": "Zr6–O9", "group": "OH", "length_ang": 2.052, "bond_order": 0.72, "charge": -0.85, "hydrogen_bonds_accepted": 1, "angle_from_the_leaving_atom": 93}, {"atoms": "Zr6–O12", "group": "OH₂", "length_ang": 2.346, "bond_order": 0.29, "charge": -0.74, "hydrogen_bonds_accepted": 0, "angle_from_the_leaving_atom": 81}, {"atoms": "Zr6–O13", "group": "OH₂", "length_ang": 2.37, "bond_order": 0.27, "charge": -0.74, "hydrogen_bonds_accepted": 0, "angle_from_the_leaving_atom": 80}]}, {"point": "saddle 1", "what": "Between the two ends of its descents, Zr6–F10 forms and Zr6–O13 breaks.", "unstable_mode_per_cm": "51i", "that_mode_mostly_changes": ["Zr6–F10"], "free_energy_at_25_C_kJ_per_mol": {"ωB97M-V": -9.5, "PBE0-D3(BJ)": 8.4, "r²SCAN-D4": -15.1, "LC-ωPBE-D3(BJ)": 4.2, "ωB97M-V in C-PCM": -40.3}, "energy_without_thermal_terms_by_ωB97M-V_kJ_per_mol": -113.4, "centre": "Zr6", "centre's_charge": 1.71, "centre's_neighbours": [{"atoms": "Zr6–O5", "group": "O(Si), which leaves", "length_ang": 2.055, "bond_order": 0.66, "charge": -0.99, "hydrogen_bonds_accepted": 0}, {"atoms": "Zr6–O7", "group": "OH", "length_ang": 2.02, "bond_order": 0.84, "charge": -0.87, "hydrogen_bonds_accepted": 0, "angle_from_the_leaving_atom": 101}, {"atoms": "Zr6–O8", "group": "OH", "length_ang": 2.069, "bond_order": 0.7, "charge": -0.86, "hydrogen_bonds_accepted": 1, "angle_from_the_leaving_atom": 95}, {"atoms": "Zr6–O9", "group": "OH", "length_ang": 2.034, "bond_order": 0.78, "charge": -0.9, "hydrogen_bonds_accepted": 0, "angle_from_the_leaving_atom": 154}, {"atoms": "Zr6–F10", "group": "F", "length_ang": 2.768, "bond_order": 0.12, "charge": -0.7, "hydrogen_bonds_accepted": 3, "angle_from_the_leaving_atom": 75}, {"atoms": "Zr6–O12", "group": "OH₂", "length_ang": 2.376, "bond_order": 0.27, "charge": -0.73, "hydrogen_bonds_accepted": 0, "angle_from_the_leaving_atom": 87}, {"atoms": "Zr6–O13", "group": "OH₂", "length_ang": 2.394, "bond_order": 0.26, "charge": -0.74, "hydrogen_bonds_accepted": 0, "angle_from_the_leaving_atom": 82}]}, {"point": "intermediate 1", "what": "an intermediate with the bond whole, and a new group other than water on the metal", "molecules": "SiZrH₈O₈F⁻ + 2 H₂O", "free_energy_at_25_C_kJ_per_mol": {"ωB97M-V": -62.1, "PBE0-D3(BJ)": -50.1, "r²SCAN-D4": -66.6, "LC-ωPBE-D3(BJ)": -53.3, "ωB97M-V in C-PCM": -97.7}, "energy_without_thermal_terms_by_ωB97M-V_kJ_per_mol": -156.5, "centre": "Zr6", "centre's_charge": 1.74, "centre's_neighbours": [{"atoms": "Zr6–O5", "group": "O(Si), which leaves", "length_ang": 2.063, "bond_order": 0.66, "charge": -1.0, "hydrogen_bonds_accepted": 0}, {"atoms": "Zr6–O7", "group": "OH", "length_ang": 2.087, "bond_order": 0.64, "charge": -0.88, "hydrogen_bonds_accepted": 1, "angle_from_the_leaving_atom": 92}, {"atoms": "Zr6–O8", "group": "OH", "length_ang": 2.024, "bond_order": 0.81, "charge": -0.89, "hydrogen_bonds_accepted": 0, "angle_from_the_leaving_atom": 95}, {"atoms": "Zr6–O9", "group": "OH", "length_ang": 2.107, "bond_order": 0.61, "charge": -0.9, "hydrogen_bonds_accepted": 1, "angle_from_the_leaving_atom": 87}, {"atoms": "Zr6–F10", "group": "F", "length_ang": 2.035, "bond_order": 0.6, "charge": -0.62, "hydrogen_bonds_accepted": 0, "angle_from_the_leaving_atom": 170}, {"atoms": "Zr6–O12", "group": "OH₂", "length_ang": 2.38, "bond_order": 0.26, "charge": -0.74, "hydrogen_bonds_accepted": 0, "angle_from_the_leaving_atom": 86}]}, {"point": "saddle 2", "what": "Between the two ends of its descents, H22 moves from O13 to O5 and H25 moves from O9 to O13.", "unstable_mode_per_cm": "949i", "that_mode_mostly_changes": ["O5–H22", "O13–H22", "O9–H25", "O13–H25"], "free_energy_at_25_C_kJ_per_mol": {"ωB97M-V": -20.5, "PBE0-D3(BJ)": -16.9, "r²SCAN-D4": -38.5, "LC-ωPBE-D3(BJ)": -17.8, "ωB97M-V in C-PCM": -57.7}, "energy_without_thermal_terms_by_ωB97M-V_kJ_per_mol": -99.3, "centre": "Zr6", "centre's_charge": 1.75, "centre's_neighbours": [{"atoms": "Zr6–O5", "group": "O(Si), which leaves", "length_ang": 2.28, "bond_order": 0.35, "charge": -0.96, "hydrogen_bonds_accepted": 1}, {"atoms": "Zr6–O7", "group": "OH", "length_ang": 2.078, "bond_order": 0.66, "charge": -0.87, "hydrogen_bonds_accepted": 1, "angle_from_the_leaving_atom": 82}, {"atoms": "Zr6–O8", "group": "OH", "length_ang": 2.023, "bond_order": 0.83, "charge": -0.88, "hydrogen_bonds_accepted": 0, "angle_from_the_leaving_atom": 177}, {"atoms": "Zr6–O9", "group": "OH", "length_ang": 2.196, "bond_order": 0.47, "charge": -0.86, "hydrogen_bonds_accepted": 1, "angle_from_the_leaving_atom": 84}, {"atoms": "Zr6–F10", "group": "F", "length_ang": 2.034, "bond_order": 0.6, "charge": -0.62, "hydrogen_bonds_accepted": 0, "angle_from_the_leaving_atom": 89}, {"atoms": "Zr6–O12", "group": "OH", "length_ang": 2.08, "bond_order": 0.65, "charge": -0.88, "hydrogen_bonds_accepted": 1, "angle_from_the_leaving_atom": 87}], "other_changing_bonds": [{"atoms": "O5–H22", "length_ang": 1.241, "bond_order": 0.38}, {"atoms": "O9–H25", "length_ang": 1.348, "bond_order": 0.31}, {"atoms": "O13–H22", "length_ang": 1.185, "bond_order": 0.45}, {"atoms": "O13–H25", "length_ang": 1.108, "bond_order": 0.53}]}, {"point": "intermediate 2", "what": "an intermediate with the bond whole, and a new group other than water on the metal", "molecules": "SiZrH₈O₈F⁻ + 2 H₂O", "free_energy_at_25_C_kJ_per_mol": {"ωB97M-V": -33.2, "PBE0-D3(BJ)": -23.6, "r²SCAN-D4": -41.8, "LC-ωPBE-D3(BJ)": -26.3, "ωB97M-V in C-PCM": -71.7}, "energy_without_thermal_terms_by_ωB97M-V_kJ_per_mol": -122.6, "centre": "Zr6", "centre's_charge": 1.75, "centre's_neighbours": [{"atoms": "Zr6–O5", "group": "OH(Si), which leaves", "length_ang": 2.409, "bond_order": 0.24, "charge": -0.88, "hydrogen_bonds_accepted": 0}, {"atoms": "Zr6–O7", "group": "OH", "length_ang": 2.128, "bond_order": 0.57, "charge": -0.89, "hydrogen_bonds_accepted": 1, "angle_from_the_leaving_atom": 81}, {"atoms": "Zr6–O8", "group": "OH", "length_ang": 2.01, "bond_order": 0.85, "charge": -0.86, "hydrogen_bonds_accepted": 0, "angle_from_the_leaving_atom": 175}, {"atoms": "Zr6–O9", "group": "OH", "length_ang": 2.09, "bond_order": 0.64, "charge": -0.88, "hydrogen_bonds_accepted": 1, "angle_from_the_leaving_atom": 79}, {"atoms": "Zr6–F10", "group": "F", "length_ang": 2.032, "bond_order": 0.6, "charge": -0.62, "hydrogen_bonds_accepted": 0, "angle_from_the_leaving_atom": 84}, {"atoms": "Zr6–O12", "group": "OH", "length_ang": 2.077, "bond_order": 0.65, "charge": -0.88, "hydrogen_bonds_accepted": 1, "angle_from_the_leaving_atom": 86}]}, {"point": "saddle 3", "what": "Between the two ends of its descents, Zr6–O5 breaks.", "unstable_mode_per_cm": "46i", "that_mode_mostly_changes": ["O5–Zr6"], "free_energy_at_25_C_kJ_per_mol": {"ωB97M-V": -11.4, "PBE0-D3(BJ)": -7.6, "r²SCAN-D4": -22.4, "LC-ωPBE-D3(BJ)": -4.2, "ωB97M-V in C-PCM": -42.3}, "energy_without_thermal_terms_by_ωB97M-V_kJ_per_mol": -104.2, "centre": "Zr6", "centre's_charge": 1.82, "centre's_neighbours": [{"atoms": "Zr6–O5", "group": "OH(Si), which leaves", "length_ang": 3.442, "bond_order": 0.04, "charge": -0.94, "hydrogen_bonds_accepted": 0}, {"atoms": "Zr6–O7", "group": "OH", "length_ang": 2.093, "bond_order": 0.62, "charge": -0.88, "hydrogen_bonds_accepted": 1, "angle_from_the_leaving_atom": 70}, {"atoms": "Zr6–O8", "group": "OH", "length_ang": 1.992, "bond_order": 0.87, "charge": -0.86, "hydrogen_bonds_accepted": 0, "angle_from_the_leaving_atom": 177}, {"atoms": "Zr6–O9", "group": "OH", "length_ang": 2.065, "bond_order": 0.68, "charge": -0.88, "hydrogen_bonds_accepted": 1, "angle_from_the_leaving_atom": 73}, {"atoms": "Zr6–F10", "group": "F", "length_ang": 2.026, "bond_order": 0.61, "charge": -0.62, "hydrogen_bonds_accepted": 0, "angle_from_the_leaving_atom": 83}, {"atoms": "Zr6–O12", "group": "OH", "length_ang": 2.07, "bond_order": 0.68, "charge": -0.86, "hydrogen_bonds_accepted": 1, "angle_from_the_leaving_atom": 76}]}, {"point": "the products' complex", "molecules": "ZrH₆O₅F⁻ + SiH₄O₄ + H₂O", "free_energy_at_25_C_kJ_per_mol": {"ωB97M-V": -40.3, "PBE0-D3(BJ)": -29.2, "r²SCAN-D4": -47.5, "LC-ωPBE-D3(BJ)": -31.6, "ωB97M-V in C-PCM": -73.8}, "energy_without_thermal_terms_by_ωB97M-V_kJ_per_mol": -133.1, "centre": "Zr6", "centre's_charge": 1.75, "centre's_neighbours": [{"atoms": "Zr6–O5", "group": "OH(Si), which leaves", "length_ang": 4.131, "bond_order": 0, "charge": -0.97, "hydrogen_bonds_accepted": 0}, {"atoms": "Zr6–O7", "group": "OH", "length_ang": 2.048, "bond_order": 0.73, "charge": -0.84, "hydrogen_bonds_accepted": 1}, {"atoms": "Zr6–O8", "group": "OH", "length_ang": 2.032, "bond_order": 0.8, "charge": -0.89, "hydrogen_bonds_accepted": 0}, {"atoms": "Zr6–O9", "group": "OH", "length_ang": 2.148, "bond_order": 0.53, "charge": -0.85, "hydrogen_bonds_accepted": 2}, {"atoms": "Zr6–F10", "group": "F", "length_ang": 2.035, "bond_order": 0.59, "charge": -0.63, "hydrogen_bonds_accepted": 0}, {"atoms": "Zr6–O11", "group": "OH₂", "length_ang": 2.362, "bond_order": 0.28, "charge": -0.73, "hydrogen_bonds_accepted": 0}, {"atoms": "Zr6–O12", "group": "OH", "length_ang": 2.082, "bond_order": 0.65, "charge": -0.87, "hydrogen_bonds_accepted": 1}]}], "barrier": {"at_25_C_kJ_per_mol": {"ωB97M-V": 50.7, "PBE0-D3(BJ)": 42.5, "r²SCAN-D4": 44.2, "LC-ωPBE-D3(BJ)": 49.1, "ωB97M-V in C-PCM": 55.4}, "range_over_the_methods_kJ_per_mol": 12.9, "that_range_as_percent_of_ωB97M-V's_barrier": 25, "by_ωB97M-V_it_runs": "from intermediate 1 to saddle 3", "its_parts_by_ωB97M-V_kJ_per_mol": {"energy_in_a_vacuum": 25.1, "the_continuum": 27.2, "zero_point_energy": -3.0, "thermal_enthalpy": -2.7, "minus_T_times_entropy": 4.1}, "the_same_rise_by_the_structures'_B3LYP-D4_kJ_per_mol": 46.6}, "rates": [{"celsius": 25, "barrier_by_ωB97M-V_kJ_per_mol": 50.7, "log10_of_the_rate_per_second_with_1_mol_per_L_of_etchant": {"ωB97M-V": 3.9, "PBE0-D3(BJ)": 5.3, "r²SCAN-D4": 5.1, "LC-ωPBE-D3(BJ)": 4.2, "ωB97M-V in C-PCM": 3.1}}, {"celsius": 80, "barrier_by_ωB97M-V_kJ_per_mol": 51.5, "log10_of_the_rate_per_second_with_1_mol_per_L_of_etchant": {"ωB97M-V": 5.3, "PBE0-D3(BJ)": 6.5, "r²SCAN-D4": 6.2, "LC-ωPBE-D3(BJ)": 5.5, "ωB97M-V in C-PCM": 4.6}}], "net_reaction": {"about": "That bond's reaction with the neutral reagent, between separate molecules in the continuum with no explicit water, each at 1 mol/L but for water, which is pure. Against eight measured equilibria, ωB97M-V's net reactions are 28 kJ/mol (109%) too favourable for the four in which HF replaces a borate's OH, and 6 (47%) off on average for the rest. Against the NBS tables (Wagman et al., J. Phys. Chem. Ref. Data 11, Suppl. 2, 1982), ωB97M-V in SMD hydrates a lone HF 14 kJ/mol (43%) too weakly, and a water 4 kJ/mol (16%) too strongly, which by itself makes the side with HF too high.", "smiles": "F + O[Si](O)(O)[O][Zr]([OH])([OH])[OH] >> O[Si](O)(O)O + [OH][Zr]([OH])([OH])[F]", "free_energy_at_25_C_kJ_per_mol": {"ωB97M-V": -42.5, "PBE0-D3(BJ)": -40.9, "r²SCAN-D4": -46.2, "LC-ωPBE-D3(BJ)": -43.2, "CCSD(T)": -38.0, "ωB97M-V in C-PCM": -37.5}, "energy_without_thermal_terms_by_ωB97M-V_kJ_per_mol": -33.7}, "other_saddles_or_held_points": {"about": "These are the structures' own B3LYP-D4 energies, with no thermal terms, above the reactants' complex. None is on the paths above.", "list": [{"between": ["the products' complex", "intermediate 1"], "is_a_saddle": true, "energy_kJ_per_mol": 50.4, "changing_bonds_ang": ["O–Zr 3.52"]}]}, "starts_in_the_search": 10791, "series": ["M(OH)₃–OSi(OH)₃, in which what changes is the element M", "Zr(OH)₃–OSi(OH)₃ with each etchant"], "structures_ang": {"the separate cluster": ["O 0.551 -0.863 -2.465", "Si 1.093 -1.087 -0.927", "O 0.850 -2.677 -0.603", "O 2.706 -0.822 -0.790", "O 0.374 -0.093 0.111", "Zr -0.959 0.975 1.136", "O -1.797 2.242 -0.129", "O -0.093 1.883 2.666", "O -2.342 -0.222 1.905", "H 0.480 0.044 -2.799", "H -1.749 3.208 -0.177", "H 3.302 -1.321 -1.368", "H -0.033 -3.050 -0.747", "H 0.793 2.274 2.696", "H -3.176 -0.490 1.492"], "the reactants' complex": ["O -0.410 0.977 2.698", "Si 0.805 0.070 2.074", "O 2.131 1.003 1.826", "O 1.202 -0.990 3.283", "O 0.340 -0.685 0.730", "Zr -0.331 -0.815 -1.194", "O -0.059 -2.791 -1.477", "O -0.628 -0.376 -3.146", "O -2.299 -0.735 -0.619", "F 2.267 1.891 -0.595", "O -2.860 0.500 1.683", "O 1.940 -0.414 -1.626", "O -0.238 1.541 -0.955", "H -1.324 0.799 2.349", "H 2.227 1.392 0.911", "H 2.009 -1.511 3.162", "H 0.223 -3.417 -0.796", "H -0.461 0.388 -3.711", "H -3.010 -0.668 -1.272", "H -3.361 -0.123 2.230", "H -2.693 0.019 0.823", "H 2.180 -0.415 -2.565", "H 2.209 0.488 -1.265", "H 0.716 1.834 -0.829", "H -0.574 2.035 -1.719"], "saddle 1": ["O 0.234 2.980 0.167", "Si -0.946 1.978 -0.385", "O -0.861 1.759 -2.014", "O -2.320 2.835 -0.057", "O -0.867 0.546 0.343", "Zr -0.089 -1.356 0.409", "O -1.259 -2.207 1.819", "O 1.269 -0.930 1.911", "O 0.619 -3.068 -0.429", "F -0.240 -0.734 -2.283", "O 2.272 1.452 1.176", "O 1.799 -0.479 -0.738", "O -2.026 -1.855 -0.905", "H 1.012 2.521 0.564", "H -0.630 0.814 -2.244", "H -3.130 2.549 -0.505", "H -1.064 -2.205 2.766", "H 1.020 -1.072 2.835", "H 1.053 -3.161 -1.288", "H 1.955 0.619 1.626", "H 3.095 1.714 1.613", "H 2.132 0.365 -0.368", "H 1.384 -0.310 -1.610", "H -2.797 -1.308 -0.690", "H -1.613 -1.447 -1.713"], "intermediate 1": ["O 1.983 -1.460 1.215", "Si 1.093 -0.233 1.843", "O 0.905 -0.720 3.411", "O 1.920 1.191 1.831", "O -0.295 -0.017 1.052", "Zr -1.163 1.318 -0.260", "O -2.109 -0.207 -1.326", "O -2.667 1.850 0.985", "O 0.304 2.701 0.352", "F -1.702 2.646 -1.705", "O -1.204 -2.690 -1.123", "O 0.597 0.741 -1.756", "O 1.310 -1.836 -1.403", "H 1.843 -1.642 0.254", "H 0.567 -0.063 4.036", "H 1.434 1.879 1.286", "H -2.348 -0.102 -2.258", "H -2.733 1.588 1.913", "H 0.693 3.346 -0.254", "H -1.354 -2.992 -0.214", "H 1.813 -2.342 -2.058", "H 0.904 -0.204 -1.704", "H 1.391 1.280 -1.621", "H -1.595 -1.765 -1.162", "H 0.411 -2.267 -1.334"], "saddle 2": ["O -2.821 -0.459 0.626", "Si -1.640 0.272 1.491", "O -2.449 1.513 2.207", "O -0.986 -0.696 2.637", "O -0.434 0.778 0.510", "Zr 1.638 0.024 -0.072", "O 1.277 -1.280 1.504", "O 3.494 -0.654 -0.503", "O 1.512 1.580 -1.617", "F 2.450 1.502 1.064", "O -1.715 -2.204 -1.095", "O 0.697 -1.166 -1.495", "O -0.792 2.299 -1.324", "H -2.486 -1.136 -0.023", "H -1.967 2.040 2.861", "H -0.082 -1.034 2.353", "H 1.937 -1.912 1.821", "H 3.688 -1.403 -1.082", "H 2.116 2.328 -1.495", "H -1.583 -3.071 -0.683", "H -0.791 -1.843 -1.248", "H -0.749 1.566 -0.394", "H 0.801 -1.011 -2.444", "H -1.370 1.903 -1.997", "H 0.254 2.065 -1.603"], "intermediate 2": ["O -2.746 -0.635 0.366", "Si -1.641 -0.100 1.431", "O -2.514 0.893 2.403", "O -0.884 -1.259 2.277", "O -0.433 0.727 0.644", "Zr 1.749 -0.009 -0.064", "O 1.636 -1.028 1.801", "O 3.611 -0.470 -0.663", "O 1.169 1.124 -1.721", "F 2.411 1.593 0.998", "O -1.615 -1.490 -1.895", "O 0.787 -1.698 -0.795", "O -0.891 2.619 -1.119", "H -2.392 -0.973 -0.505", "H -2.093 1.212 3.215", "H 0.130 -1.254 2.166", "H 2.045 -0.580 2.556", "H 3.846 -1.251 -1.184", "H 1.831 1.369 -2.384", "H -1.584 -0.776 -2.550", "H -0.676 -1.567 -1.547", "H -0.725 1.493 0.060", "H 0.738 -2.507 -0.267", "H -1.650 2.415 -1.686", "H -0.108 2.151 -1.539"], "saddle 3": ["O -2.647 -1.127 0.371", "Si -1.813 -0.341 1.536", "O -2.992 0.012 2.632", "O -0.681 -1.242 2.284", "O -1.077 0.996 0.942", "Zr 2.114 0.317 -0.156", "O 1.777 -0.632 1.678", "O 3.940 -0.177 -0.781", "O 1.250 1.572 -1.550", "F 2.562 1.939 0.971", "O -1.419 1.661 -1.642", "O 0.987 -1.227 -0.950", "O -1.420 -1.111 -2.034", "H -2.243 -1.191 -0.533", "H -2.708 0.280 3.518", "H 0.282 -1.035 2.053", "H 2.141 -0.188 2.459", "H 4.742 0.328 -0.580", "H 1.644 2.441 -1.718", "H -1.612 0.759 -1.971", "H -0.423 1.702 -1.690", "H -1.293 1.290 0.016", "H 0.904 -2.044 -0.436", "H -1.545 -1.800 -2.702", "H -0.470 -1.185 -1.715"], "the products' complex": ["O -3.959 0.856 1.951", "Si -2.451 0.499 1.415", "O -1.538 0.442 2.772", "O -2.472 -0.951 0.655", "O -1.948 1.679 0.397", "Zr 1.550 -0.511 0.212", "O 0.886 -0.487 2.149", "O 2.730 -2.161 0.327", "O 0.578 1.339 -0.286", "F 3.195 0.673 0.402", "O 2.151 -0.512 -2.073", "O -0.153 -1.479 -0.495", "O 0.269 1.203 -2.942", "H -4.653 1.014 1.295", "H -0.610 0.098 2.622", "H -1.615 -1.200 0.188", "H 1.182 -1.159 2.781", "H 3.691 -2.251 0.277", "H 1.081 2.148 -0.113", "H 1.494 0.020 -2.597", "H 2.201 -1.384 -2.495", "H -0.988 1.599 0.102", "H -0.295 -1.612 -1.442", "H 0.257 1.342 -1.953", "H -0.584 0.793 -3.150"]}, "run_times": ["search by a learned potential (OrbMol-v2) plus a model of solvation (25 atoms): 648 s on 32 vCPUs (Intel Xeon).", "convergence of saddles, with the descents to their ends, by B3LYP-D4 in C-PCM water, in PySCF, 6 runs (25 atoms): 537 to 1,212 s each on 8 vCPUs (AMD EPYC, Intel Xeon).", "relaxation of the lowest candidates by B3LYP-D4 in C-PCM water, in PySCF, 6 runs (15 to 25 atoms): 297 to 706 s each on 8 vCPUs (AMD EPYC, Intel Xeon).", "search by a learned potential (OrbMol-v2) plus a model of solvation, 5 runs (10 to 25 atoms): 97 to 1,966 s each on 16 vCPUs (AMD EPYC, Intel Xeon).", "vibrations by B3LYP-D4 in C-PCM water, in PySCF, 10 runs (15 to 25 atoms): 196 to 1,486 s each on 16 vCPUs (AMD EPYC, Intel Xeon).", "def2-TZVPD single points in PySCF, in four functionals in SMD water, and in ωB97M-V also in C-PCM and a vacuum, 11 runs (25 atoms): 508 to 786 s each on 8 vCPUs (AMD EPYC, Intel Xeon).", "relaxation of the lowest candidates by B3LYP-D4 in C-PCM water, in PySCF, 4 runs (2 to 10 atoms): 12 to 149 s each on 4 vCPUs (AMD EPYC, Intel Xeon).", "vibrations by B3LYP-D4 in C-PCM water, in PySCF, 4 runs (2 to 10 atoms): 7 to 133 s each on 4 vCPUs (AMD EPYC, Intel Xeon).", "search by a learned potential (OrbMol-v2) plus a model of solvation, 3 runs (2 to 9 atoms): 11 to 240 s each on 4 vCPUs (AMD EPYC).", "def2-TZVPD single points in PySCF, in four functionals in SMD water, and in ωB97M-V also in C-PCM and a vacuum, 5 runs (2 to 15 atoms): 11 to 393 s each on 4 vCPUs (AMD EPYC, Intel Xeon)."]}